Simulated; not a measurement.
{"formula": "Zn3BeTe4", "space_group": "P-43m", "property": "spin–orbit splittings at the band edges", "method": {"name": "r²SCAN with spin–orbit coupling", "program": "dft", "known_error": "In our tests on 11 semiconductors with no atom heavier than tellurium, r²SCAN's split-off energies were typically 5% under the measured ones (in Carrier and Wei, arXiv:cond-mat/0403409), while its gaps are usually too narrow, and its spin splittings have had only one test against measurement (Sakano et al., arXiv:1205.3005)."}, "notes": ["The bands, and so the gap, were made self-consistent with spin–orbit coupling, with no atom moved.", "Coordinates of k are in the reciprocal axes of the conventional cell.", "The remaining notes are on the crystal's structure and ground state.", "The gap in r²SCAN+rVV10 is typically 20 to 30% too narrow, by our tests.", "With spin–orbit coupling a gap in r²SCAN+rVV10 is usually too narrow, so it needn't be nearer the real one than the gap without."], "structure": {"cell": {"a": 5.973}, "sites": [["Zn", "3c", 0, 0.5, 0.5], ["Be", "1a", 0, 0, 0], ["Te", "4e", 0.2393, 0.2393, 0.2393]], "relaxed_in": "r²SCAN+rVV10", "starting_structure": "a calculated one, made by putting other elements into a structure from the Materials Project or the Crystallography Open Database and relaxing it with the learned potential PET-OMat"}, "values": {"r²SCAN_gap_without_the_coupling_eV": 2.31, "r²SCAN_gap_with_the_coupling_eV": 2.04, "valence_top_at": "Γ", "conduction_bottom_at": "near k = (0.5, 0.49, 0.49)", "valence_split_off_energy_eV": 0.87, "valence_spin_splitting_meV": 0, "conduction_spin_splitting_meV": 1, "conduction_spin_splitting_coefficient_α_eV_Å": "under 0.05"}, "ground_state": {"method": "r²SCAN+rVV10", "program": "dft", "energy_above_hull_meV_per_atom": 12, "magnetic_order": "none"}, "notes_on_the_results": {"notes": ["Without the coupling, the valence edge at Γ is a threefold level. With it, the edge there is fourfold, counting spins, and a twofold level lies 875 meV lower, which is the split-off energy.", "Without the coupling, the conduction edge at R is a threefold level. With it, the second pair of levels there lies 3.1 meV higher than the first, and the third 3.1 meV higher. The closest fit to one threefold level has a split-off energy of 3.1 meV. That doesn't count as a value, since without the coupling another level lies 629 meV higher, and the coupling here may be strong enough to mingle the two.", "Spins at the valence edge: the band's two branches lie within 1 meV of each other. At Γ the level is fourfold, or nearly, so no one Rashba coefficient describes it.", "Spins at the conduction edge: the band's two branches lie within 1 meV of each other. Near R they have no splitting that is linear in k, or one with a coefficient under 0.05 eV Å."]}, "run_times": {"this_property": ["r²SCAN single point, 2 runs (8 atoms): 2 s (54 k-points) and 5 s (256 k-points) on 4 vCPUs (AMD EPYC).", "r²SCAN single point with band energies, 2 runs (8 atoms, 54 k-points): 4 s (bands at 4 k-points) and 7 s (bands at 19 k-points) on 4 vCPUs (AMD EPYC).", "r²SCAN+SOC single point with band energies (8 atoms, 54 k-points, with a search for the band edges): 68 s on 16 vCPUs (AMD EPYC).", "Together these used 19 vCPU-minutes."]}}